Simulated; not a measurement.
{"formula": "LiNbAs2O7", "space_group": "P1", "property": "band gap", "method": {"name": "HSE06, without phonons or spin–orbit coupling, but for the values that name the coupling", "program": "dft"}, "notes": ["HSE06's band edges were sought on its k-mesh, at points where the ground state's bands lie at or near their edges, and where its own levels pointed to a narrower gap. So a place that symmetry doesn't fix is usually taken from those bands, and is only rough.", "Coordinates of k are in the reciprocal axes of the conventional cell."], "values": {"band_gap_eV": 4.29, "gap_type": "indirect", "valence_top_at": "near k = (0.21, 0.3, −0.29)", "conduction_bottom_at": "zone-boundary point k = (0, 0.5, −0.5)", "least_direct_gap_eV": 4.33, "least_direct_gap_at": "near k = (0.09, 0.37, −0.31)", "band_gap_with_spin_orbit_eV": 4.29}, "structure": {"cell": {"a": 5.055, "b": 5.184, "c": 6.157, "alpha": 109.6, "beta": 100.72, "gamma": 98.46}, "sites": [["Li", "1a", 0, 0, 0], ["Nb", "1a", 0.6222, 0.1454, 0.419], ["As", "1a", 0.1133, 0.7412, 0.5537], ["As", "1a", 0.466, 0.5383, 0.96], ["O", "1a", 0.2137, 0.705, 0.8228], ["O", "1a", 0.3211, 0.1767, 0.2532], ["O", "1a", 0.3975, 0.8043, 0.4601], ["O", "1a", 0.6309, 0.4143, 0.732], ["O", "1a", 0.7106, 0.8586, 0.133], ["O", "1a", 0.8906, 0.4387, 0.3637], ["O", "1a", 0.9639, 0.0148, 0.636]], "relaxed_in": "r²SCAN", "starting_structure": "a calculated one from the Alexandria database"}, "ground_state": {"method": "r²SCAN", "program": "dft", "energy_above_hull_meV_per_atom": 50, "band_gap_eV": 3.35, "magnetic_order": "none"}, "notes_on_the_results": {"notes": ["Spin–orbit coupling doesn't change the gap in r²SCAN on this structure, and so is taken not to change HSE06's."], "on_the_method": {"known_error": "In our tests on 35 oxides of early transition metals to which it gave over 4 eV, HSE06's gap was always wider than the measured one, mostly an edge of absorption, by 1.0 eV on average."}}, "run_times": {"this_property": ["HSE06 single point with band energies (11 atoms, 45 k-points, bands at 9 k-points): 14 s on 16 vCPUs (AMD EPYC).", "r²SCAN+SOC single point with band energies (11 atoms, 80 k-points, with a search for the band edges over many further k-points): 40 s on 16 vCPUs (Intel Xeon).", "Together these used 14 vCPU-minutes.", "Of these, the runs added for a study of the band edges with spin–orbit coupling (methods run: r²SCAN+SOC) used 11 vCPU-minutes.", "A calculation may also rest on runs that weren't added for it."]}}